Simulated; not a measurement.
{"property": "formation energy and charge levels of a defect in a 2D semiconductor or insulator", "host": "monolayer WS₂ (2H)", "formula": "WS2", "defect": "an adatom of Ag", "symbol": "Ag_ad", "series": ["Adatoms on monolayer WS₂, with what is put in changing", "Monolayers with Ag as an adatom, with the host changing"], "method": "Plane-wave PAW DFT in our DFT code, on a free-standing monolayer that repeats only in its plane, with no symmetry and no vibrations. r²SCAN+rVV10 made 78 rough relaxations in a cell of 48 sites at one k-point, from different sites, remade bonds, random moves and net spins, and from the lowest neutral shapes among 120 relaxations in the learned potential PET-MAD and in another. r²SCAN+rVV10 relaxed the lowest few at each charge in the main cell of 108 sites at Γ, and HSE06, which has no dispersion here, relaxed the lowest few of those, and each charge's shape at the next. r²SCAN+rVV10 also tried HSE06's lowest. rev-vdW-DF2 relaxed only r²SCAN+rVV10's lowest, or failing that HSE06's. Each of these three functionals has its own lattice, which is held. Forces were brought under 0.025 eV/Å. The charges from −2 to +2 were tried. The screened hybrid is a single point on HSE06's structure. It is r²SCAN with a share of exact exchange that follows the sheet's calculated screening, from 7% at short range to 100% at long range. Spin–orbit coupling is only in the values that name it, which are single points with any moment along the normal. Each listed charge's lowest state in the main cell was tested by our DFT code's search for lower electronic states. A charged cell is corrected to a lone defect by our own form of the dielectric-slab correction (after Komsa and others, Phys. Rev. X 4, 031044), with r²SCAN+rVV10's static polarisabilities and the far atoms' potentials.", "lab_check_and_known_error": "This kind missed its lab check for levels, sites and ionisation energies, and passed it for the type of doping. The levels were measured by tunnelling in Mo and W dichalcogenides on substrates, while these sheets are free, and are themselves uncertain by 0.1 to 0.35 eV. With spin–orbit shifts added, HSE06's one-electron levels missed 21 measured depths by 0.30 eV on average (14% of the gap, against a mark of 10%), mostly by being shallower, and ordered 87% of clearly different pairs rightly. Its charge transition levels missed 12 by 0.29 eV (15%), the screened hybrid's by 0.27 (14%), and both ordered only 55% rightly. HSE06 had the measured type of doping in 24 of 26 cases, and the site, shape or spin in 10 of 14, some of them measured on thicker crystals, and two hosts' ionisation energies missed by 3% on average. Before doubtful measurements were set aside those were 25 of 29, 10 of 15 and, for three hosts, 6%. No formation energy was checked against a measurement. In r²SCAN+rVV10, and mostly in Mo and W dichalcogenides, a cell about twice as large moved formation energies and levels by 0.02 eV on average (under 1% of the mean energy or gap), though a shallow carrier's can move by 0.2. In that functional VASP repeated 49 formation energies to 0.02 eV on average (0.7% of their mean size), and 99 levels to under 0.01 eV (0.3% of the gap). In 59 cases from across this kind, a search with three times the starts found an HSE06 state that was over 0.1 eV lower (4% of a typical gap) at 10 of 195 charges, by up to 0.85 eV, though at none in a Mo or W dichalcogenide.", "definitions": "A defect counts as named while its guests stay near their sites and no other atom leaves its own by most of a bond. Other defects of the same atoms, such as swaps, weren't searched in full. Charge transition levels are thermodynamic, between the lowest shapes and spins found at each charge, and include the weakly screened energy of charging a sheet in vacuum. Of the band gaps, only the screened hybrid's and G₀W₀'s have that energy too, so a level just beyond another method's edge (a negative depth) can be inside a free sheet's gap. The screened hybrid's depths can be a few tenths of an eV too large, as its gap is mostly wider than G₀W₀'s and lacks spin–orbit coupling. A substrate or a dielectric would narrow the gap, and make donors and acceptors shallower. A carrier spreads over the cell if its mean weight on the outer half of the atoms is over 60% of that on all. A charge that is only such a carrier isn't counted, and a method that doesn't hold a charge has no value for its levels. A defect that is positive at mid-gap acts as a donor, and one that is negative as an acceptor, while a neutral one may still be a deep trap. There two charges are given where a level lies within 0.1 eV, and a neutral defect's spread carrier counts as given up. The screening length is 2π times the in-plane polarisability. One-electron levels are Kohn–Sham eigenvalues above that method's valence band, aligned by the far atoms with no charge correction. They're among the ten bands on either side of the last filled one, less those that spread over the cell. Without spin or spin–orbit coupling each holds two electrons. HSE06's solid reservoirs have r²SCAN+rVV10's cells, which are scaled to its own minimum unless they hold layers, chains or molecules. In a limit that is rich in one of the host's elements, the monolayer sets the other's, and no further compound is considered. A method in which the monolayer is unstable against its elements has no such limits. Heights count from the bent sheet, and nearest atoms are in Å from the defect's middle, with z along the normal. Moments are Hirshfeld's. A small v is a vacancy.", "notes": ["At the charge +2, r²SCAN+rVV10 didn't hold a further hole at the defect.", "At the charge -2, r²SCAN+rVV10 didn't hold a further electron at the defect.", "In the screened hybrid the charge -1 is stable over less than 0.15 eV, which is within the method's error."], "host_values": {"lattice_constants_Å": {"HSE06": [3.159], "r²SCAN+rVV10": [3.17], "rev-vdW-DF2": [3.173]}, "bonds_in_HSE06_Å": {"W–S": [2.4]}, "band_gap_eV": {"HSE06": 2.36, "screened hybrid": 2.93, "r²SCAN+rVV10": 1.97, "rev-vdW-DF2": 1.86, "r²SCAN+rVV10 with spin–orbit coupling": 1.71, "G₀W₀ from r²SCAN, on HSE06's structure": 2.7}, "valence_band_from_the_vacuum_eV": {"HSE06": -6.11, "screened hybrid": -6.43, "r²SCAN+rVV10": -5.95, "rev-vdW-DF2": -5.93, "r²SCAN+rVV10 with spin–orbit coupling": -5.72}, "static_screening_length_in_r²SCAN+rVV10_Å": 37.7, "formation_energy_eV_per_formula_unit": {"HSE06": -2.74, "r²SCAN+rVV10": -2.55, "rev-vdW-DF2": -2.49}}, "formation_energy_when_neutral_eV": {"from fcc Ag": {"HSE06": 2.15, "r²SCAN+rVV10": 2.45, "rev-vdW-DF2": 2.18}}, "energy_released_as_the_free_neutral_atom_joins_the_sheet_eV": {"HSE06": 0.23, "r²SCAN+rVV10": 0.71, "rev-vdW-DF2": 0.58}, "charge_with_the_Fermi_level_at_mid_gap": {"HSE06": "+1 or 0", "screened hybrid": "+1 or 0", "r²SCAN+rVV10": "+1 or 0", "rev-vdW-DF2": "0"}, "charges_stable_within_the_gap": {"HSE06": [1, 0], "screened hybrid": [1, 0, -1]}, "charge_transition_levels": [{"transition": "(+1/0)", "from_the_vacuum_eV": {"HSE06": -4.92, "screened hybrid": -4.97, "r²SCAN+rVV10": -5.01, "rev-vdW-DF2": -5.26, "r²SCAN+rVV10 with spin–orbit coupling": -5.02}, "above_the_valence_band_eV": {"HSE06": 1.19, "screened hybrid": 1.46, "r²SCAN+rVV10": 0.94, "rev-vdW-DF2": 0.67, "r²SCAN+rVV10 with spin–orbit coupling": 0.71}, "below_the_conduction_band_eV": {"HSE06": 1.17, "screened hybrid": 1.47, "r²SCAN+rVV10": 1.03, "rev-vdW-DF2": 1.2, "r²SCAN+rVV10 with spin–orbit coupling": 1.0}}, {"transition": "(0/-1)", "from_the_vacuum_eV": {"HSE06": -3.48, "screened hybrid": -3.56, "r²SCAN+rVV10": -3.68, "rev-vdW-DF2": -3.95, "r²SCAN+rVV10 with spin–orbit coupling": -3.72}, "above_the_valence_band_eV": {"HSE06": 2.63, "screened hybrid": 2.87, "r²SCAN+rVV10": 2.27, "rev-vdW-DF2": 1.97, "r²SCAN+rVV10 with spin–orbit coupling": 2.0}, "below_the_conduction_band_eV": {"HSE06": -0.27, "screened hybrid": 0.06, "r²SCAN+rVV10": -0.3, "rev-vdW-DF2": -0.11, "r²SCAN+rVV10 with spin–orbit coupling": -0.29}}], "agreement_of_the_methods": "HSE06, r²SCAN+rVV10 and rev-vdW-DF2 agree on the sign of the formation energy from the elements, and span 0.30 eV, or 12% of the largest. HSE06, screened hybrid, r²SCAN+rVV10 and rev-vdW-DF2 agree on its charge at mid-gap, though a level lies close to there. From the vacuum, the 4 functionals' (+1/0) levels span 0.34 eV, or 14% of HSE06's gap. From the vacuum, the 4 functionals' (0/-1) levels span 0.47 eV, or 20% of HSE06's gap.", "states": [{"charge": 1, "method": "HSE06", "net_spin_μB": 0, "structure": "One Ag lies 1.97 Å beyond the sheet's outer plane of atoms, in a hollow, with 3 S at 2.68 (×2) and 2.70 Å.", "Bader_charges_e": ["Ag +0.63"], "one_electron_levels_in_the_gap_eV": {"HSE06": ["1.69: empty, 50% on Ag, 28% on S, 22% on W"], "r²SCAN+rVV10 with spin–orbit coupling": ["1.09 (×2): empty"]}, "charge_correction_eV": 0.97, "nearest_atoms": ["Ag 0.00 0.00 3.53", "S -0.01 -1.81 1.55", "S 1.56 0.92 1.55", "S -1.59 0.92 1.56", "W 1.57 -0.90 0.00", "W -1.60 -0.90 0.00", "W -0.01 1.84 0.00"], "next_states_found": [{"higher_by_eV": {"HSE06": 0.02}, "net_spin_μB": 0, "structure": "One Ag lies 1.93 Å beyond the sheet's outer plane of atoms, in line with a site of W along the normal, with 3 S at 2.67 Å and 1 W at 3.51 Å."}]}, {"charge": 0, "method": "HSE06", "net_spin_μB": 1, "structure": "One Ag lies 2.30 Å beyond the sheet's outer plane of atoms, in a hollow, with 3 S at 2.92 Å.", "largest_moments_μB": ["Ag 0.59"], "Bader_charges_e": ["Ag +0.18"], "one_electron_levels_in_the_gap_eV": {"HSE06": ["1.59: up, filled, 57% on Ag, 25% on S, 19% on W", "2.34: down, empty, 38% on S, 34% on W, 28% on Ag"], "r²SCAN+rVV10 with spin–orbit coupling": ["1.20: filled", "1.62: empty"]}, "nearest_atoms": ["Ag 0.00 0.00 3.86", "S 0.00 -1.82 1.57", "S 1.57 0.91 1.57", "S -1.58 0.91 1.57", "W 1.58 -0.91 0.01", "W 0.00 1.82 0.01", "W -1.58 -0.91 0.01", "S 3.16 -1.82 1.57", "S -3.16 -1.82 1.57", "S 0.00 3.65 1.57"], "next_states_found": [{"higher_by_eV": {"HSE06": 0.04}, "net_spin_μB": 1, "structure": "One Ag lies 2.36 Å beyond the sheet's outer plane of atoms, in line with a site of W along the normal, with 3 S at 2.96 and 2.99 (×2) Å and 1 W at 3.93 Å."}]}, {"charge": -1, "method": "HSE06", "net_spin_μB": 0, "structure": "One Ag lies 2.26 Å beyond the sheet's outer plane of atoms, in a hollow, with 3 S at 2.86 Å.", "Bader_charges_e": ["Ag -0.02"], "one_electron_levels_in_the_gap_eV": {"HSE06": ["2.06: filled, 38% on Ag, 33% on S, 29% on W"], "r²SCAN+rVV10 with spin–orbit coupling": ["1.52 (×2): filled"]}, "charge_correction_eV": 0.84, "nearest_atoms": ["Ag 0.00 0.00 3.84", "S -1.56 0.90 1.61", "S 1.56 0.90 1.61", "S 0.00 -1.81 1.61", "W 0.00 1.80 0.03", "W 1.56 -0.91 0.03", "W -1.57 -0.91 0.03", "S 0.00 3.65 1.58", "S 3.16 -1.83 1.58", "S -3.17 -1.83 1.58"], "next_states_found": [{"higher_by_eV": {"HSE06": 0.1}, "net_spin_μB": 0, "structure": "One Ag lies 2.32 Å beyond the sheet's outer plane of atoms, in line with a site of W along the normal, with 3 S at 2.87, 2.91 and 2.95 Å."}]}], "lowest_neutral_shapes_of_the_search": [{"method": "r²SCAN+rVV10, roughly, in the small cell", "above_the_lowest_eV": 0.0, "net_spin_μB": 1, "structure": "One Ag lies 2.09 Å beyond the sheet's outer plane of atoms, in a hollow, with 3 S at 2.76 (×2) and 2.78 Å."}, {"method": "r²SCAN+rVV10, roughly, in the small cell", "above_the_lowest_eV": 0.05, "net_spin_μB": 1, "structure": "One Ag lies 2.12 Å beyond the sheet's outer plane of atoms, in line with a site of W along the normal, with 3 S at 2.79 (×2) and 2.80 Å and 1 W at 3.68 Å."}], "run_times": ["r²SCAN+rVV10 single point in our DFT code (48 atoms): 13 s on 4 vCPUs (AMD EPYC).", "r²SCAN+rVV10 rough relaxations of the search, up to eight in turn, in our DFT code, 14 runs (49 atoms): 148 to 5,804 s each on 4 vCPUs (AMD EPYC, Intel Xeon).", "relaxations with a learned potential, and not DFT (49 atoms): 9 s on one shared H100.", "relaxations with the learned potential PET-MAD, and not DFT (49 atoms): 67 s on 16 vCPUs (Intel Xeon).", "r²SCAN+rVV10 single point in our DFT code, 5 runs (108 to 109 atoms): 21 to 91 s each on 16 vCPUs (AMD EPYC).", "r²SCAN+rVV10 relaxation in our DFT code, 12 runs (109 atoms): 39 to 325 s each on 16 vCPUs (AMD EPYC, Intel Xeon).", "HSE06 single point in our DFT code (108 atoms): 15 s on one H200.", "HSE06 relaxation in our DFT code, 6 runs (109 atoms): 113 to 349 s each on 16 vCPUs (AMD EPYC).", "HSE06 relaxation in our DFT code, 2 runs (109 atoms): 17 to 18 s each on one H200.", "HSE06 search for a lower electronic state in our DFT code, 3 runs (109 atoms): 26 to 44 s each on one H200.", "HSE06 search for a lower electronic state in our DFT code, 2 runs (109 atoms): 677 to 1,046 s each on 32 vCPUs (Intel Xeon).", "r²SCAN+rVV10 search for a lower electronic state in our DFT code, 5 runs (109 atoms): 152 to 273 s each on 16 vCPUs (AMD EPYC, Intel Xeon).", "screened hybrid single point in our DFT code (108 atoms): 20 s on one H200.", "screened hybrid single point with a search for a lower electronic state in our DFT code, 3 runs (109 atoms): 30 to 65 s each on one H200.", "rev-vdW-DF2 single point in our DFT code (108 atoms): 19 s on 16 vCPUs (AMD EPYC).", "rev-vdW-DF2 relaxation with a search for a lower electronic state in our DFT code, 3 runs (109 atoms): 68 to 152 s each on 16 vCPUs (AMD EPYC).", "r²SCAN+rVV10 spin–orbit single point in our DFT code (108 atoms): 9 s on one H200.", "r²SCAN+rVV10 spin–orbit single point with a search for a lower electronic state in our DFT code, 3 runs (109 atoms): 16 to 24 s each on one H200."]}